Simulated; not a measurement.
{"property": "capture of carriers at a defect's level", "host": "4H-SiC", "formula": "SiC", "space_group": "P6_3mc", "defect": "Sc on a site of Si next to a vacancy of Si", "symbol": "Sc_Si–v_Si", "level": "(-1/-2)", "lies_on": "the hexagonal site of Si and the quasi-cubic site of Si", "method": "Every value is calculated by DFT, and not measured, in our plane-wave PAW DFT code. Each is under its method's name: the screened hybrid HSE06; DD-r²SCAN, which is r²SCAN with a share of 1/ε∞ = 0.151 of unscreened exact exchange; the middle-range hybrid HISS; or plain r²SCAN, whose gap is too narrow. The cell has 160 sites, on r²SCAN's lattice, with a shifted 2×2×2 k-mesh and smooth cutoffs centred on 390 eV (HSE06, DD-r²SCAN, HISS and r²SCAN). Each charge's start came from a search of many sites, shapes and spins in r²SCAN and HSE06, on an earlier build. HSE06 relaxed those starts. To find two states that a downhill path joins, one charge's structure is then given the other charge and relaxed. Each method relaxed both states at those spins, and followed each along the line through the minima, with closed shells kept unpolarised. Lower electronic states were searched for at both minima's structures, and not at the other points. The points take a looser SCF tolerance than the default, which moved a test's energy by under 0.2 meV. Where the carrier leaves its orbital on the defect, the difference of the two curves is extended as a straight line. Levels have Kumagai and Oba's correction (Phys. Rev. B 89, 195205), and count from that method's own band edges. The ions beyond the cell are added, as a second vibration that a point charge displaces, to the relaxation energies, Huang–Rhys factors, light, barriers and cross-sections. Cross-sections follow Alkauskas, Yan and Van de Walle (Phys. Rev. B 90, 075202), on each method's anharmonic curves. All take HSE06's electron–phonon coupling with the bands within 26 meV of the edge, uncorrected for the cell's charge, and a point charge's Sommerfeld factor at HSE06's harmonic mean mass. That analysis is by our own code. There is no spin–orbit coupling, dispersion term, vibrational entropy or narrowing of the gap by vibrations.", "lab_check": {"result": "This kind missed most of the marks that were set before it was compared with measurements. Only its levels passed. The figures are HSE06's, mostly for Si, Ge and GaN, and no gate oxide or silicon nitride was checked.", "levels": "Passed in HSE06 and DD-r²SCAN, and missed in the other two. 55 of 57 were found, and missed by 0.13 eV on average (10% of the gap), and by up to 0.67. DD-r²SCAN's missed by 0.13, HISS's by 0.18 and r²SCAN's by 0.28. Differences within a host missed by 0.14 eV, which is 90% of their mean size, though those over 0.2 eV had the right sign in 93% of pairs. The only three in oxides (Ga₂O₃ and ZnO) were all about 0.4 eV too shallow (34 to 71% of their depth). HSE06's gaps of GaN and AlN are 8% too narrow, and the other hybrids' 5 to 16% too wide. Oxides' gaps may be further off.", "relaxation_energies": "Missed. 20 were too large by 0.17 eV on average (53% of the measured mean), as an offset and not a factor, and the other hybrids' were larger still. In GaN about 0.07 eV of that comes from how the measured ones are defined. Changes within a host were good to 28%, and those over 0.1 eV had the right sign in 96% of pairs. Ten phonon energies were 37% too low, largely as they leave out the ions beyond the cell.", "light": "Missed. All 16 energies were too low, by 0.45 eV on average (17%; DD-r²SCAN's missed by 12% and HISS's by 11%) and by up to 1.3 in ZnO, though changes over 0.2 eV within a host all had the right sign. Ten widths in GaN were within 11% on average, but their order was unreliable.", "cross_sections": "Missed badly. 30 of 44 got a value. The 16 that release under three times their relaxation energy were off by a median factor of 10, and by up to 10⁵. The other 14 were off by a median factor of about 6,000, and by up to 10¹⁰ or more, nearly all too low, as were all 7 at attractive centres.", "barriers": "Missed. The cross-sections' own had a value for only 11, which missed by 0.02 eV on average, or as much as their size. Of the 16 classical barriers on the curves, 8 were under 0.1 eV, and the rest were 0.12 to 2.3 eV. So a high barrier or a small cross-section here doesn't show that the real capture is slow."}, "known_error": "A random sample, of 69 levels of 25 defects, was repeated in HSE06 in a cell about twice as large, at one k-point. In gaps over 2 eV the levels moved by 0.3% of the gap on average, the relaxation energies by 1.5% of their mean and the barriers by 5% of theirs. In narrower gaps those were 1.3%, 7% and 27%, the last mostly in a few cases. Cross-sections typically moved under twofold, but at worst by over 10⁵ (in Ge). By the later, fuller set of those repeats, about one in nine distances between the minima, and one in seven Huang–Rhys factors, moved by 10% or more. Searching 26 crossings in all coordinates changed their barriers by about 20% of their mean, and lowered 5 by over 0.1 eV. In a small cell, VASP's HSE06 repeated 172 sums of the two relaxation energies to 0.3% of their mean in the wider gaps, and to 0.5% in the narrower. In one more it ended in another electronic state, and was 55% higher. A barrier that rests on an extended curve is rough. Searching 61 defects again, with three times the random moves, found a lower state at 7 of their 183 stable charges (4%).", "definitions": "Q is the mass-weighted distance along the straight line from the higher charge's minimum (x = 0) to the lower's (x = 1). A charge's relaxation energy is its energy at the other's structure above its own minimum. Its phonon energy is from the cell's curvature along Q about that minimum, and its Huang–Rhys factor counts the phonons in its relaxation. A barrier on the curves is the least classical energy at which the two states meet, with the carrier at its band's edge. Tunnelling or a crossing off the line can make a real activation energy far lower, and a repulsive centre's field adds to it. Marcus's is (released − λ)²/4λ, for the mean relaxation energy λ, where the two are within twofold. A capture is inverted if it releases more than the final charge's relaxation energy. Light's energies are vertical ones, between the level and that band's edge. They're given where they lie in the gap and both charges keep the carrier on the defect, and don't show that it glows. A width is at half height, for a Gaussian. It takes one vibration along the line for all those in the cell, and so is narrower than they would give wherever soft and stiff ones both take part. A cross-section is for direct capture by many phonons alone, into one final structure, and is the coefficient over √(3kT/m), with the density-of-states mass. It leaves out capture through excited or hydrogen-like states, other vibrations, Auger capture and light, so a real one can be far larger. The carrier is taken to be in its band, though many oxides trap holes by themselves. A host's atom between the sites, with an empty site beside it, has sometimes just swung aside by about 1 Å, with its bonds whole. A small v is a vacancy.", "notes_with_values_in_HSE06_unless_they_name_another_method": ["Some of these results are doubtful; see the notes after them."], "band_gap_eV": {"HSE06": 3.14, "DD-r²SCAN": 3.5, "HISS": 3.68, "r²SCAN": 2.61}, "level_above_valence_band_eV": {"HSE06": 1.67, "DD-r²SCAN": 1.87, "HISS": 2.13, "r²SCAN": 1.28}, "distance_between_the_minima_u½Å": {"HSE06": 0.64, "DD-r²SCAN": 0.62, "HISS": 0.62, "r²SCAN": 0.65}, "longest_move_of_an_atom_Å": {"HSE06": 0.08, "DD-r²SCAN": 0.08, "HISS": 0.05, "r²SCAN": 0.1}, "part_of_each_relaxation_energy_from_ions_beyond_the_cell_eV": 0.09, "states": [{"charge": -1, "net_spin_μB": 2, "structure_in_HSE06": "A 4-fold site of Si is empty, 2.89 Å from the Sc.", "relaxation_energy_eV": {"HSE06": 0.23, "DD-r²SCAN": 0.24, "HISS": 0.25, "r²SCAN": 0.22}, "phonon_energy_meV": {"HSE06": 55, "DD-r²SCAN": 57, "HISS": 60, "r²SCAN": 52}, "Huang_Rhys_factor": {"HSE06": 3.4, "DD-r²SCAN": 3.4, "HISS": 3.5, "r²SCAN": 3.3}}, {"charge": -2, "net_spin_μB": 3, "structure_in_HSE06": "One Sc lies on a 4-fold site of Si, with 5 C at 2.05 to 2.95 Å. A 4-fold site of Si is empty, 2.90 Å from the Sc.", "relaxation_energy_eV": {"HSE06": 0.24, "DD-r²SCAN": 0.24, "HISS": 0.25, "r²SCAN": 0.23}, "phonon_energy_meV": {"HSE06": 55, "DD-r²SCAN": 57, "HISS": 59, "r²SCAN": 53}, "Huang_Rhys_factor": {"HSE06": 3.4, "DD-r²SCAN": 3.4, "HISS": 3.4, "r²SCAN": 3.4}}], "electron_capture": {"reaction": "Sc_Si–v_Si(-1) + e⁻ → Sc_Si–v_Si(-2)", "centre": "repulsive", "energy_released_eV": {"HSE06": 1.47, "DD-r²SCAN": 1.64, "HISS": 1.55, "r²SCAN": 1.32}, "Marcus's_barrier_eV": {"HSE06": 1.62, "DD-r²SCAN": 2.03, "HISS": 1.68, "r²SCAN": 1.34}, "emitted_light_eV": {"HSE06": 1.23, "DD-r²SCAN": 1.39, "HISS": 1.3, "r²SCAN": 1.1}, "its_width_at_0_K_eV": {"HSE06": 0.32, "DD-r²SCAN": 0.33, "HISS": 0.33, "r²SCAN": 0.32}, "absorbed_light_that_frees_the_carrier_eV": {"HSE06": 1.7, "DD-r²SCAN": 1.87, "HISS": 1.8, "r²SCAN": 1.55}, "doubts_on_the_cross_section": "In HSE06 the capture releases over three times its relaxation energy, where one vibration gives far too little, and other routes usually take over.", "direct_multiphonon_cross_section_at_300_K_cm²": {"HSE06": "under 1e-24", "DD-r²SCAN": "under 1e-24", "HISS": "under 1e-24", "r²SCAN": 6.7e-24}, "in_HSE06": {"coupling_eV_per_u½Å": 0.013, "coupling_taken_at": "Sc_Si–v_Si(-2)", "Sommerfeld_factor_at_300_K": 0.014}}, "hole_capture": {"reaction": "Sc_Si–v_Si(-2) + h⁺ → Sc_Si–v_Si(-1)", "centre": "attractive", "energy_released_eV": {"HSE06": 1.67, "DD-r²SCAN": 1.87, "HISS": 2.13, "r²SCAN": 1.28}, "barrier_on_the_curves_eV": {"DD-r²SCAN": "over 2.5", "HISS": "over 2.5"}, "Marcus's_barrier_eV": {"HSE06": 2.2, "DD-r²SCAN": "over 2.5", "HISS": "over 2.5", "r²SCAN": 1.24}, "emitted_light_eV": {"HSE06": 1.44, "DD-r²SCAN": 1.63, "HISS": 1.88, "r²SCAN": 1.06}, "its_width_at_0_K_eV": {"HSE06": 0.32, "DD-r²SCAN": 0.33, "HISS": 0.34, "r²SCAN": 0.31}, "absorbed_light_that_frees_the_carrier_eV": {"HSE06": 1.91, "DD-r²SCAN": 2.11, "HISS": 2.38, "r²SCAN": 1.51}, "doubts_on_the_cross_section": "In HSE06 the capture releases over three times its relaxation energy, where one vibration gives far too little, and other routes usually take over. An attractive centre often captures much faster through its hydrogen-like states.", "direct_multiphonon_cross_section_at_300_K_cm²": {"HSE06": 5.6e-23, "DD-r²SCAN": 1.2e-24, "HISS": "under 1e-24", "r²SCAN": 5.7e-20}, "in_HSE06": {"coupling_eV_per_u½Å": 0.019, "coupling_taken_at": "Sc_Si–v_Si(-1)", "Sommerfeld_factor_at_300_K": 27.0, "coefficient_at_300_K_cm³_per_s": 5.1e-16, "cross_section_cm²": {"150 K": 5.9e-23, "450 K": 1.1e-22}, "its_activation_energy_near_300_K_eV": 0.02}}, "agreement_between_methods": {"the_level_lies": {"in the gap's upper half": "HSE06, DD-r²SCAN and HISS", "in the gap's lower half": "r²SCAN"}, "the_lower_barrier_on_the_curves_is": {"the electron's": "HSE06, DD-r²SCAN, HISS and r²SCAN"}, "the_electron's_capture_is": {"inverted": "HSE06, DD-r²SCAN, HISS and r²SCAN"}, "the_hole's_capture_is": {"inverted": "HSE06, DD-r²SCAN, HISS and r²SCAN"}, "range_of_λ_among_the_hybrids_as_percent_of_its_mean": 6}, "atoms_in_HSE06": {"bonds_and_near_distances_that_change_most_Å_from_-1_to_-2": ["C3–C2 3.407 → 3.333", "C3–C6 3.461 → 3.388", "C6–C2 3.443 → 3.370", "C1–Si3 1.820 → 1.785", "Si4–C1 1.818 → 1.784", "C1–Sc1 2.084 → 2.050", "Si1–C3 1.857 → 1.834", "Si2–C2 1.857 → 1.834", "Si5–C8 1.892 → 1.905"], "shortest_distances_between_a_vacancy's_neighbours_Å": ["C–C 3.11 → 3.16 (3.09 in the perfect crystal)", "C–C 3.11 → 3.16 (3.09 in the perfect crystal)", "C–C 3.41 → 3.33 (3.08 in the perfect crystal)", "C–C 3.39 → 3.38 (3.09 in the perfect crystal)", "C–C 3.44 → 3.37 (3.08 in the perfect crystal)", "C–C 3.46 → 3.39 (3.08 in the perfect crystal)"], "columns": "atom | place at x = 0, in Å from the defect's middle | move to x = 1, in Å | moments at x = 0 and 1, in μB | Bader charges likewise", "nearest_atoms": ["Sc1 | 0.76 -0.43 1.15 | 0.01 -0.01 0.01 | -0.05 0.06 | 1.80 1.79", "C1 | -1.01 0.57 0.69 | 0.03 -0.02 0.07 | -0.42 0.48 | -2.03 -2.21", "C2 | -0.76 2.40 -1.82 | 0.00 -0.04 0.00 | 0.56 0.48 | -2.26 -2.38", "C3 | -2.47 -0.55 -1.82 | 0.04 0.02 0.00 | 0.56 0.47 | -2.26 -2.38", "C4 | 0.78 -2.47 0.66 | 0.00 -0.01 -0.01 | 0.00 0.00 | -2.78 -2.79", "C5 | 2.54 0.56 0.66 | 0.01 0.01 -0.01 | 0.00 0.00 | -2.78 -2.79", "C6 | 0.99 -0.57 -1.79 | -0.04 0.02 0.01 | 0.58 0.50 | -2.26 -2.35", "C7 | 0.78 -0.45 3.35 | 0.00 0.00 0.01 | 0.00 0.01 | -2.77 -2.78", "Si1 | -2.29 -0.45 -3.67 | 0.00 0.00 0.01 | 0.05 0.04 | 2.87 2.87", "Si2 | -0.75 2.20 -3.67 | 0.00 0.00 0.01 | 0.05 0.04 | 2.87 2.87", "Si3 | -0.80 2.26 1.34 | 0.00 -0.03 0.00 | -0.04 0.06 | 2.87 2.88", "Si4 | -2.37 -0.45 1.34 | 0.02 0.01 0.01 | -0.04 0.06 | 2.87 2.88", "Si5 | -3.86 0.44 -1.14 | 0.03 -0.01 -0.01 | 0.04 0.04 | 2.87 2.87", "C8 | -5.39 -0.46 -1.78 | 0.01 0.00 0.00 | 0.03 0.02 | -2.85 -2.85"]}, "curves_in_HSE06": {"columns": "x | Q in u½Å | the cell's energy in eV above its own minimum, of Sc_Si–v_Si(-1) | of Sc_Si–v_Si(-2). Brackets mark a point that the curve leaves out, as one charge's electrons are changing their state there or before it, and a dash one that wasn't obtained.", "points": ["-4.26 | -2.71 | 2.593 | 3.917", "-3.11 | -1.98 | 1.396 | 2.429", "-2.03 | -1.29 | 0.598 | 1.335", "-0.98 | -0.62 | 0.140 | 0.575", "0.00 | 0.00 | 0.000 | 0.147", "0.25 | 0.16 | 0.009 | 0.083", "0.50 | 0.32 | 0.036 | 0.037", "0.75 | 0.48 | 0.082 | 0.009", "1.00 | 0.64 | 0.145 | 0.000", "1.97 | 1.25 | 0.562 | 0.140", "3.02 | 1.92 | 1.302 | 0.598", "4.09 | 2.60 | 2.353 | 1.395", "5.24 | 3.33 | (3.744) | 2.590"]}, "host_crystal": {"primitive_cell_Å": ["3.0779 0.0000 0.0000", "-1.5390 2.6655 0.0000", "0.0000 0.0000 10.0772"], "supercell_matrix": [[0, 4, 0], [2, -1, -1], [-5, -2, 0]], "nearest_image_Å": 12.3, "means_over_directions_in_r²SCAN": {"optical_permittivity": 6.64, "static_permittivity": 10.0, "mean_longitudinal_optical_phonon_meV": 121}, "masses_of_one_band_and_valley_in_HSE06": {"electron": {"density_of_states": 0.35, "harmonic_mean": 0.34}, "hole": {"density_of_states": 1.6, "harmonic_mean": 0.68}}}, "notes_on_the_results": {"notes_with_values_in_HSE06_unless_they_name_another_method": ["This Sc_Si–v_Si(-1) lies 0.31 eV above the lowest that was found at that charge, which lies on the quasi-cubic site of Si and the quasi-cubic site of Si. The level between the two charges' lowest states, which needs a change of site, is at 1.98 eV from the valence band's edge.", "The search for starts, in HSE06 or r²SCAN, met a state well under its own lowest Sc_Si–v_Si(-1), at this charge or another, in which the host had rearranged further or another defect had formed. That state wasn't taken as a start.", "Sc_Si–v_Si(-1) has opposed moments, and may be a broken-symmetry stand-in for its true spin state.", "The search for starts, in HSE06 or r²SCAN, met a state well under its own lowest Sc_Si–v_Si(-2), at this charge or another, in which the host had rearranged further or another defect had formed. That state wasn't taken as a start.", "In the search for starts Sc_Si–v_Si(-2) had another spin within 0.1 eV, so its spin is undecided.", "In the search for starts this pair at -2 lay above its separated parts at every Fermi level, so there it isn't bound, and would last only while they can't move."]}, "run_times": ["HSE06 relaxation and search for lower electronic states in our DFT code, 4 runs (159 atoms): 29 to 46 s each on one H100.", "HSE06 in our DFT code: both charges' relaxations, the points of both curves, and the searches for lower electronic states (159 atoms): 218 s on one H100.", "HSE06 relaxation of the perfect supercell, and band edges in the primitive cell, in our DFT code (160 atoms): 12 s on one H200.", "HSE06 electron–phonon couplings with the band edges in our DFT code (159 atoms): 127 s on one H100.", "DD-r²SCAN in our DFT code: both charges' relaxations, the points of both curves, and the searches for lower electronic states (159 atoms): 300 s on one H100.", "DD-r²SCAN relaxation of the perfect supercell, and band edges in the primitive cell, in our DFT code (160 atoms): 15 s on one H100.", "HISS in our DFT code: both charges' relaxations, the points of both curves, and the searches for lower electronic states (159 atoms): 287 s on one H100.", "HISS relaxation of the perfect supercell, and band edges in the primitive cell, in our DFT code (160 atoms): 33 s on one H200.", "r²SCAN in our DFT code: both charges' relaxations, the points of both curves, and the searches for lower electronic states (159 atoms): 1,341 s on 32 vCPUs (AMD EPYC 9755).", "r²SCAN relaxation of the perfect supercell, and band edges in the primitive cell, in our DFT code (160 atoms): 17 s on 32 vCPUs (AMD EPYC)."]}